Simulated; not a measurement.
{"formula": "C18H20N4O6", "space_group": "P-1", "property": "band gap", "method": {"name": "HSE06, without phonons or spin–orbit coupling, but for the values that name the coupling", "program": "dft", "known_error": ""}, "notes": ["Coordinates of k are in the reciprocal axes of the conventional cell."], "values": {"band_gap_eV": 3.37, "gap_type": "direct", "valence_top_at": "zone-boundary point k = (0.5, −0.5, 0)", "conduction_bottom_at": "zone-boundary point k = (0.5, −0.5, 0)", "least_direct_gap_eV": 3.37, "band_gap_with_spin_orbit_eV": 3.38}, "structure": {"cell": {"a": 4.897, "b": 8.314, "c": 11.234, "alpha": 112.18, "beta": 90.05, "gamma": 96.09}, "sites": [["C", "2i", 0.0101, 0.4232, 0.2867], ["C", "2i", 0.0166, 0.4098, 0.8366], ["C", "2i", 0.032, 0.7937, 0.6095], ["C", "2i", 0.0793, 0.0638, 0.9903], ["C", "2i", 0.2305, 0.9465, 0.6128], ["C", "2i", 0.2225, 0.696, 0.2209], ["C", "2i", 0.2542, 0.5225, 0.349], ["C", "2i", 0.328, 0.1528, 0.073], ["C", "2i", 0.359, 0.6594, 0.315], ["H", "2i", 0.0274, 0.1053, 0.9134], ["H", "2i", 0.1349, 0.3895, 0.9106], ["H", "2i", 0.1995, 0.0598, 0.6995], ["H", "2i", 0.1915, 0.9788, 0.5296], ["H", "2i", 0.3019, 0.7718, 0.7396], ["H", "2i", 0.3005, 0.8027, 0.1925], ["H", "2i", 0.3546, 0.4917, 0.4219], ["H", "2i", 0.3806, 0.6519, 0.8879], ["H", "2i", 0.4431, 0.9197, 0.6161], ["H", "2i", 0.4526, 0.2634, 0.6362], ["O", "2i", 0.1857, 0.2523, 0.454], ["O", "2i", 0.4092, 0.1047, 0.1565], ["O", "2i", 0.4476, 0.2849, 0.0486], ["N", "2i", 0.121, 0.7145, 0.6872], ["N", "2i", 0.1199, 0.5438, 0.8056]], "relaxed_in": "r²SCAN+rVV10", "starting_structure": "a measured one from the Crystallography Open Database"}, "ground_state": {"method": "r²SCAN+rVV10", "program": "dft", "energy_above_hull_meV_per_atom": 176, "band_gap_eV": 2.53, "magnetic_order": "none"}, "notes_on_the_results": {"notes": ["The conduction bands are as low at the zone-boundary point k = (0.5, −0.5, 0.5), to within 0.01 eV.", "The gap with spin–orbit coupling is HSE06's, plus the 0.01 eV that the coupling adds to the gap in r²SCAN on this structure."]}, "run_times": {"this_property": ["HSE06 single point with band energies (48 atoms, 30 k-points, bands at 6 k-points): 24 s on 32 vCPUs (AMD EPYC).", "r²SCAN single point, 2 runs (48 atoms): 7 s (24 k-points) and 18 s (96 k-points) on 16 vCPUs (AMD EPYC).", "r²SCAN single point with band energies, 2 runs (48 atoms, 24 k-points): 12 s (bands at 54 k-points) and 20 s (bands at 114 k-points) on 16 vCPUs (AMD EPYC).", "r²SCAN+SOC single point with band energies (48 atoms, 24 k-points, with a search for the band edges over many further k-points): 45 s on 16 vCPUs (AMD EPYC).", "Together these used 40 vCPU-minutes.", "Of these, the runs added for a study of the band edges with spin–orbit coupling (methods run: r²SCAN, r²SCAN+SOC) used 27 vCPU-minutes.", "A calculation may also rest on runs that weren't added for it."]}}